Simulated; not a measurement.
{"formula": "K3Mg2F7", "space_group": "I4/mmm", "property": "effective masses", "method": {"name": "r²SCAN without spin–orbit coupling or phonons, as the bare bands' conductivity masses, averaged over each edge's carriers at 300 K", "program": "The DFT code and BoltzTraP2 26.3.1", "known_error": "We have no test on bands as narrow as its holes', whose masses depend strongly on the functional, and whose real carriers often hop as small polarons, while in our tests the electrons' masses of 12 semiconductors were 8% off HSE06's."}, "notes": ["A carrier's mass is the harmonic mean over directions.", "The distance to the next band is the least at one k-point, among the states within 0.1 eV of the edge.", "Coordinates of k are in the reciprocal axes of the conventional cell.", "The remaining notes are on the crystal's structure and ground state.", "The gap of a halide in r²SCAN is typically 25 to 35% too narrow, by our tests."], "values": {"electron_mass_mₑ": 0.63, "electron_masses_by_direction_mₑ": {"in the ab plane": 0.57, "along c": 0.79}, "electron_density_of_states_mass_mₑ": 0.62, "effective_density_of_conduction_states_at_300_K_per_cm3": 1.2e+19, "conduction_bottom_at": "Γ", "distance_to_the_next_conduction_band_eV": 1.67, "hole_mass_mₑ": 9.0, "hole_masses_by_direction_mₑ": {"in the ab plane": 9.1, "along c": 8.9}, "hole_density_of_states_mass_mₑ": 10, "effective_density_of_valence_states_at_300_K_per_cm3": 8.4e+20, "valence_top_at": "zone-boundary point k = (0.5, 0.5, 0)", "distance_to_the_next_valence_band_eV": 0.0}, "structure": {"cell": {"a": 3.971, "c": 21.065}, "sites": [["K", "2a", 0, 0, 0], ["K", "4e", 0, 0, 0.186], ["Mg", "4e", 0, 0, 0.4049], ["F", "2b", 0, 0, 0.5], ["F", "4e", 0, 0, 0.3105], ["F", "8g", 0, 0.5, 0.0943]], "relaxed_in": "r²SCAN", "starting_structure": "a calculated one, made by putting other elements into a structure from the Materials Project or the Crystallography Open Database and relaxing it with the learned potential PET-OMat"}, "ground_state": {"method": "r²SCAN", "program": "dft", "energy_above_hull_meV_per_atom": 0, "magnetic_order": "none"}, "run_times": {"this_property": ["r²SCAN single point with band energies, 2 runs (12 atoms, 64 k-points): 11 s (bands at 45 k-points) and 13 s (bands at 77 k-points) on 4 vCPUs (Intel Xeon).", "r²SCAN single point with band energies, 3 runs (12 atoms, 64 k-points): from 11 s (bands at 320 k-points) to 13 s (bands at 182 k-points) on 16 vCPUs (Intel Xeon), summing to 35 s.", "BoltzTraP2, band interpolation and Boltzmann transport (12 atoms, 8 bands, 264 irreducible k-points): 5 s on 4 vCPUs (Intel Xeon).", "Together these used 11 vCPU-minutes."]}}